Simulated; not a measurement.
{"formula": "PdS", "space_group": "P4_2/m", "property": "relaxed structure and ground state", "method": {"name": "r²SCANh", "program": "dft", "in_general": "The crystal is relaxed with density functional theory in a plane-wave PAW code, using r²SCANh, a hybrid of r²SCAN with a tenth of exact exchange, with spin. DFT starts from a learned potential's guess (PET-MAD or PET-OMat) where that lies near the starting structure, and from the starting structure too where the guess goes far. A few collinear magnetic orders are tried wherever a moment survives, and the relaxation keeps the starting symmetry unless such an order lowers it. All this is at 0 K, for perfectly ordered crystals, without zero-point energy, spin–orbit coupling, a Hubbard U or long-range dispersion forces. Here r²SCAN relaxes each crystal first and searches its magnetic orders. r²SCANh then relaxes it again on a coarser k-mesh, and its energy is corrected to the usual mesh by the change that r²SCAN shows between the two. That leaves an error of about 2 meV per atom in an insulator, and up to 20 in a metal. Where both functionals give a crystal no moments and a gap of over 0.15 eV, and r²SCAN shows that the coarser mesh displaces its structure, that is corrected in the same way."}, "values": {"volume_Å3_per_atom": 17.26, "density_g_per_cm3": 6.66, "formation_energy_eV_per_atom": -0.522, "band_gap_eV": 0.73, "least_direct_gap_eV": 0.88, "magnetic_order": "none"}, "structure": {"cell": {"a": 6.457, "c": 6.622}, "sites": [["Pd", "2c", 0, 0.5, 0], ["Pd", "2e", 0, 0, 0.25], ["Pd", "4j", 0.4671, 0.2567, 0], ["S", "8k", 0.1927, 0.3082, 0.2285]], "relaxed_in": "r²SCANh", "starting_structure": "a measured one from the Crystallography Open Database", "before_relaxation": {"space_group": "P4_2/m", "cell": {"a": 6.429, "c": 6.611}, "sites": [["Pd", "2c", 0, 0.5, 0], ["Pd", "2e", 0, 0, 0.25], ["Pd", "4j", 0.4678, 0.2571, 0], ["S", "8k", 0.1936, 0.3075, 0.229]]}}, "measured": ["Measured at an unlisted temperature: a = 6.429 Å and c = 6.611 Å (Brese et al., Acta Crystallographica C, 1985; COD 9013399). The relaxed volume is 1.0% larger. In the measured cell, the relaxed fractional coordinates put every atom within 0.01 Å of its measured place."], "notes_on_the_results": {"notes": ["Relaxed PdS: space group P4_2/m, 16 atoms in the primitive cell, 17.26 Å³ per atom, 6.66 g/cm³", "Neighbours: Pd1 has 8 S (4 at 2.32 and 4 at 3.34 Å) [PdS₄ square, angles 82 to 98°]. Pd2 has 4 S at 2.35 Å [PdS₄ square]. Pd3 has 4 S at 2.35 Å [PdS₄ square, angles 80 to 100°]. S has 5 Pd (1 at 2.32, 3 at 2.35 and 1 at 3.34 Å). The shortest Pd–Pd distance is 3.17 Å.", "Formation energy: −0.522 eV per atom, from fcc Pd (space group Fm-3m, ferromagnetic in the lowest state that our search found in r²SCANh, unlike the real metal) and orthorhombic S₈ (space group Fddd).", "Magnetism: no moments. No lower state with moments came from a search in r²SCAN, or from a start with high spins in r²SCANh.", "r²SCAN had relaxed the crystal to 17.38 Å³ per atom.", "Band gap (r²SCANh): 0.73 eV, indirect, from a point near k = (0.49, 0, 0) to Γ. The least direct gap is 0.88 eV, at Γ. On this structure r²SCAN's gap is 0.18 eV, from Z to Γ, and its least direct gap is 0.31 eV. Here k is in the reciprocal axes of the conventional cell."]}, "run_times": {"this_calculation": ["r²SCAN single point, 6 runs (16 atoms): from 5 s (32 k-points) to 12 s (128 k-points) on 4 vCPUs, summing to 56 s.", "r²SCAN relaxation (16 atoms, 96 k-points, 5 steps): 27 s on 4 vCPUs (Intel Xeon Platinum 8259CL).", "r²SCANh single point, 3 runs (16 atoms): from 17 s (32 k-points) to 29 s (32 k-points, spin-polarised) on 16 vCPUs, summing to 64 s.", "r²SCANh single point, 3 runs (16 atoms): from 29 s (54 k-points) to 95 s (32 k-points, spin-polarised) on 16 vCPUs (AMD EPYC), summing to 2.7 min.", "PBEsol+U single point (16 atoms, 3×3×3 k-mesh, spin-polarised): 8 s on 4 vCPUs (Intel Xeon 6975P-C).", "r²SCANh relaxation (16 atoms, 32 k-points, 4 steps): 32 s on 16 vCPUs (AMD EPYC).", "r²SCAN single point with band energies, 2 runs (16 atoms, 96 k-points): 11 s (bands at 19 k-points) and 42 s (bands at 87 k-points) on 4 vCPUs.", "r²SCANh single point with band energies, 2 runs (16 atoms, 54 k-points): 22 s (bands at 4 k-points) and 30 s (bands at 3 k-points) on 16 vCPUs (AMD EPYC).", "Together these used 92 vCPU-minutes."]}}